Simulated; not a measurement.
{"material": "amorphous BeO on monolayer WS₂", "family": "amorphous insulators on monolayer channels", "design": {"channel": "WS2", "host": "Be", "guest": null, "share": 0.5, "nitrogen": 0}, "what": "one periodic stack of amorphous BeO and monolayer WS₂, with two interfaces", "formula": "Be84W12H8O88S24", "method": "A stack is periodic, with one perfect trigonal prismatic sheet of 12 formula units between the two faces of a film of the insulator. The film was melted and quenched alone by the learned potential PET-MAD, with every mass set to 25 u, and four hydrogens on each face, which extra anions balance (two H₂O in an oxide). Restraints kept it within 21 Å, the anions apart, and each hydrogen on an anion near its face. That potential, with D3's dispersion, laid the sheet on the film and set the stack's height. Then r²SCAN+rVV10 relaxed its atoms for up to about eight steps at Γ, and r²SCAN at one other k-point lined up the sheet and the film's middle by the potentials at their atoms. The insulator's edges are medians over 6 cells of the glass alone, which PET-MAD quenched and r²SCAN relaxed. They are from PBE0 with 1/ε∞ of exact exchange, in one snapshot of PET-MAD's zero-point and 300 K vibrations. The sheet is cut from the 2H crystal, as r²SCAN+rVV10 relaxes that. Its edges are the free sheet's in HSE06, each moved as spin–orbit coupling moves r²SCAN's. The code is our DFT code, but for the crystal, the spin–orbit shifts and the glass's ε∞, which are VASP's.", "check_against_measurements": {"summary": "This method failed its check, against 20 barriers for holes by photoemission on MoS₂ and WS₂ of one or more layers. A change of insulator was 1.31 eV off (root mean square), where 0.5 was allowed and predicting no change gives 1.28. The values were 1.0 eV off, and the worst, one each of TiO₂ and ZnO, 2.5 eV. Three changes of channel on silica were 0.95 eV off, against 0.57. Six conduction edges by internal photoemission were from 0.4 eV too low to 1.4 eV too high. These figures are from before hydrogen was tethered to the anions in the melt. The channel's gap, which the barrier for electrons subtracts, is unchecked, as are the density, the permittivity and the bonds.", "properties": {}}, "caveats": ["The barriers rest on the dipoles of the film's faces, which the potential and the assumed amount of hydrogen set, and the standard errors leave that out. The potential feels no long-range field, and nothing keeps a film unpolarised. So a stack's barriers are for the film's middle, between faces whose own can differ by 2 eV. An insulator that is grown on a sheet may meet it quite differently, and its screening of the sheet's gap isn't included.", "A stack has a gap if r²SCAN gives it over 0.3 eV at its one k-point. The others are averaged in, and the mean is unsound if they are the majority.", "By our own rule, a cell is partly crystallised if its cations' strongest Bragg peak is over half a perfect crystal's. Glassy ones have 0.15 to 0.4 of it, and some lie between.", "The hybrid's gaps of these glasses can miss those of real films by about 2 eV either way. Silica's is 9.9 eV against a measured 8.9 (Afanas'ev and Stesmans, 2000).", "The quick quench leaves defects in some films, such as molecules of water, or silicon with under four anions."], "this_stack": {"electron_barrier_ev": 3.339, "hole_barrier_ev": 2.906, "r2scan_gap_at_one_k_point_ev": 2.408}, "mean_of_all_stacks": {"electron_barrier_ev": 3.694, "hole_barrier_ev": 2.551, "percent_with_a_gap": 100.0}, "partly_crystallised": false, "strongest_bragg_peak_of_the_cations": 0.14, "closest_pair_across_without_hydrogen": {"atoms": "S–Be", "angstrom": 2.77}, "hydrogens_on_no_anion": 0, "oxygens_with_two_or_more_hydrogens": 0, "quench_ps": 15.6, "structure_from_learned_potential": {"lattice_angstrom": [[10.97, 0.0, 0.0], [-5.485, 9.5, 0.0], [0.0, 0.0, 22.631]], "sites_fractional": [["W", 0.1888, 0.6936, 0.0563], ["S", 0.8556, 0.3613, 0.9881], ["S", 0.8565, 0.3603, 0.1263], ["W", 0.3557, 0.027, 0.057], ["S", 0.0207, 0.6922, 0.9877], ["S", 0.0237, 0.6944, 0.1262], ["W", 0.1878, 0.1919, 0.0564], ["S", 0.8544, 0.8593, 0.9882], ["S", 0.8585, 0.8635, 0.1254], ["W", 0.3558, 0.5278, 0.0568], ["S", 0.0224, 0.194, 0.9871], ["S", 0.0226, 0.1943, 0.1258], ["W", 0.5224, 0.8599, 0.0572], ["S", 0.1891, 0.5266, 0.9872], ["S", 0.1889, 0.5283, 0.1248], ["W", 0.5229, 0.3598, 0.0574], ["S", 0.1896, 0.0261, 0.9875], ["S", 0.1897, 0.027, 0.1261], ["W", 0.6888, 0.6944, 0.0585], ["S", 0.3566, 0.3601, 0.988], ["S", 0.3549, 0.3596, 0.1245], ["W", 0.8559, 0.0283, 0.0564], ["S", 0.5244, 0.6933, 0.989], ["S", 0.5209, 0.6939, 0.1269], ["W", 0.689, 0.1935, 0.057], ["S", 0.356, 0.8609, 0.988], ["S", 0.3551, 0.8599, 0.1258], ["W", 0.856, 0.5272, 0.0578], ["S", 0.5232, 0.1943, 0.9878], ["S", 0.5218, 0.1927, 0.1263], ["W", 0.0234, 0.8604, 0.0567], ["S", 0.6893, 0.5292, 0.9901], ["S", 0.6888, 0.5269, 0.1272], ["W", 0.0224, 0.3601, 0.0566], ["S", 0.6881, 0.0266, 0.9874], ["S", 0.6886, 0.0269, 0.126], ["Be", 0.953, 0.3783, 0.726], ["O", 0.4644, 0.1985, 0.8336], ["O", 0.9269, 0.8038, 0.3216], ["O", 0.1597, 0.9608, 0.6594], ["O", 0.4791, 0.5805, 0.6671], ["O", 0.59, 0.1032, 0.5595], ["O", 0.3352, 0.0187, 0.4009], ["O", 0.0921, 0.3788, 0.7468], ["Be", 0.5462, 0.8025, 0.5652], ["Be", 0.5924, 0.2033, 0.6672], ["Be", 0.1584, 0.4739, 0.5094], ["Be", 0.92, 0.5686, 0.7349], ["Be", 0.6123, 0.2738, 0.3431], ["O", 0.9655, 0.4517, 0.6611], ["O", 0.1082, 0.5238, 0.3317], ["O", 0.9325, 0.0753, 0.5148], ["O", 0.0744, 0.6861, 0.7237], ["O", 0.9021, 0.5294, 0.4573], ["Be", 0.6585, 0.4344, 0.7226], ["O", 0.2521, 0.6773, 0.7923], ["Be", 0.8079, 0.4962, 0.3994], ["O", 0.7653, 0.9445, 0.7051], ["Be", 0.8235, 0.7098, 0.6846], ["Be", 0.9915, 0.2229, 0.7697], ["O", 0.9092, 0.888, 0.8395], ["O", 0.8826, 0.5411, 0.3354], ["Be", 0.4943, 0.0393, 0.3868], ["Be", 0.1046, 0.0396, 0.6211], ["O", 0.1575, 0.0653, 0.8452], ["Be", 0.4027, 0.728, 0.3318], ["O", 0.3178, 0.1428, 0.7477], ["O", 0.836, 0.9824, 0.3241], ["O", 0.0295, 0.4631, 0.5466], ["O", 0.2462, 0.5724, 0.6879], ["Be", 0.7495, 0.0788, 0.7001], ["Be", 0.6867, 0.07, 0.6026], ["Be", 0.7557, 0.2865, 0.7717], ["O", 0.778, 0.7404, 0.6261], ["O", 0.8422, 0.2673, 0.4689], ["O", 0.881, 0.2463, 0.3112], ["Be", 0.3334, 0.3653, 0.4734], ["O", 0.1208, 0.5132, 0.4482], ["Be", 0.5054, 0.5474, 0.6051], ["O", 0.4353, 0.7414, 0.8733], ["O", 0.5323, 0.4346, 0.7518], ["O", 0.8476, 0.1909, 0.6005], ["Be", 0.253, 0.092, 0.4083], ["O", 0.5947, 0.1291, 0.3317], ["Be", 0.0378, 0.6112, 0.3467], ["Be", 0.8808, 0.0709, 0.5806], ["Be", 0.4117, 0.6762, 0.6736], ["Be", 0.0686, 0.9015, 0.8458], ["O", 0.8366, 0.207, 0.7402], ["Be", 0.5903, 0.8313, 0.4531], ["Be", 0.574, 0.6028, 0.5001], ["Be", 0.3873, 0.2483, 0.6017], ["O", 0.1353, 0.4161, 0.2457], ["Be", 0.045, 0.6233, 0.5648], ["O", 0.8962, 0.8765, 0.4328], ["Be", 0.3704, 0.8696, 0.2783], ["O", 0.6603, 0.3528, 0.4017], ["Be", 0.3056, 0.8048, 0.5945], ["Be", 0.8462, 0.8635, 0.2896], ["O", 0.2137, 0.1802, 0.585], ["O", 0.6913, 0.9459, 0.4105], ["Be", 0.4077, 0.458, 0.7142], ["O", 0.1204, 0.7368, 0.3901], ["Be", 0.1191, 0.5953, 0.6711], ["Be", 0.6244, 0.2927, 0.8599], ["O", 0.8838, 0.4398, 0.7707], ["Be", 0.937, 0.1536, 0.3387], ["Be", 0.492, 0.1281, 0.2799], ["Be", 0.6857, 0.2555, 0.4553], ["O", 0.3197, 0.9294, 0.5587], ["O", 0.3253, 0.7116, 0.2676], ["O", 0.5284, 0.6508, 0.555], ["O", 0.6876, 0.1965, 0.8342], ["Be", 0.4609, 0.3767, 0.3047], ["Be", 0.2449, 0.5365, 0.7589], ["Be", 0.9847, 0.9771, 0.4889], ["Be", 0.642, 0.8478, 0.7563], ["Be", 0.525, 0.0962, 0.8196], ["Be", 0.9778, 0.3498, 0.6059], ["Be", 0.7818, 0.1045, 0.8269], ["O", 0.3448, 0.3597, 0.2603], ["Be", 0.0691, 0.6507, 0.4515], ["O", 0.3961, 0.9978, 0.2477], ["Be", 0.4979, 0.6105, 0.38], ["O", 0.9414, 0.1564, 0.8338], ["O", 0.796, 0.5553, 0.6952], ["Be", 0.0221, 0.0737, 0.8213], ["O", 0.4967, 0.4721, 0.3584], ["Be", 0.8175, 0.7942, 0.7851], ["O", 0.9586, 0.1404, 0.4096], ["O", 0.433, 0.7951, 0.619], ["Be", 0.1305, 0.7147, 0.7909], ["O", 0.9524, 0.0104, 0.6314], ["O", 0.4316, 0.1486, 0.6406], ["Be", 0.9324, 0.9787, 0.7062], ["O", 0.7469, 0.6057, 0.3974], ["O", 0.6988, 0.4449, 0.8679], ["Be", 0.8988, 0.1643, 0.4689], ["O", 0.732, 0.7775, 0.2451], ["O", 0.3754, 0.523, 0.7744], ["O", 0.751, 0.6447, 0.5091], ["O", 0.5206, 0.8603, 0.5037], ["Be", 0.1901, 0.309, 0.5762], ["O", 0.6781, 0.3583, 0.5141], ["O", 0.109, 0.7256, 0.5103], ["O", 0.6143, 0.0619, 0.6692], ["Be", 0.0006, 0.8968, 0.3758], ["Be", 0.5247, 0.879, 0.8401], ["O", 0.0995, 0.7907, 0.8354], ["O", 0.6746, 0.9491, 0.8157], ["O", 0.5725, 0.0984, 0.4467], ["O", 0.0458, 0.1096, 0.7475], ["O", 0.8777, 0.5774, 0.579], ["O", 0.3317, 0.9029, 0.7017], ["Be", 0.8394, 0.6524, 0.3408], ["Be", 0.778, 0.884, 0.6354], ["O", 0.4382, 0.9437, 0.8122], ["O", 0.4898, 0.8083, 0.7262], ["O", 0.7047, 0.9335, 0.5898], ["O", 0.5667, 0.7612, 0.3238], ["Be", 0.5266, 0.3519, 0.526], ["O", 0.596, 0.694, 0.4402], ["Be", 0.1986, 0.5394, 0.3895], ["O", 0.1213, 0.0433, 0.3705], ["Be", 0.199, 0.335, 0.2748], ["O", 0.242, 0.398, 0.517], ["Be", 0.3151, 0.0423, 0.6869], ["O", 0.11, 0.2636, 0.33], ["O", 0.1214, 0.9775, 0.5078], ["Be", 0.2711, 0.866, 0.3824], ["O", 0.4058, 0.188, 0.5316], ["O", 0.4998, 0.4394, 0.4729], ["O", 0.5256, 0.2859, 0.2926], ["Be", 0.4781, 0.2689, 0.7646], ["Be", 0.6843, 0.2681, 0.5654], ["Be", 0.1789, 0.3927, 0.6815], ["O", 0.3519, 0.6026, 0.378], ["O", 0.9051, 0.8259, 0.7293], ["O", 0.274, 0.3232, 0.6936], ["Be", 0.9534, 0.4224, 0.4793], ["O", 0.6591, 0.7158, 0.7817], ["O", 0.4959, 0.4058, 0.5886], ["Be", 0.4789, 0.9062, 0.6746], ["Be", 0.8007, 0.5221, 0.5119], ["O", 0.1526, 0.708, 0.6202], ["Be", 0.3753, 0.8382, 0.7585], ["Be", 0.2991, 0.1146, 0.817], ["O", 0.4003, 0.8667, 0.3523], ["Be", 0.1843, 0.8812, 0.523], ["O", 0.1105, 0.3411, 0.6207], ["Be", 0.4329, 0.0826, 0.5721], ["Be", 0.8326, 0.4711, 0.6367], ["Be", 0.8451, 0.979, 0.4036], ["Be", 0.7606, 0.7163, 0.4445], ["O", 0.7029, 0.3252, 0.6273], ["Be", 0.5287, 0.572, 0.7826], ["Be", 0.1179, 0.1794, 0.3907], ["Be", 0.5489, 0.0113, 0.5007], ["Be", 0.2441, 0.1337, 0.5188], ["Be", 0.2065, 0.189, 0.7278], ["Be", 0.2037, 0.5657, 0.2704], ["O", 0.6168, 0.2734, 0.7342], ["Be", 0.6772, 0.9123, 0.3456], ["Be", 0.033, 0.3685, 0.3025], ["Be", 0.5869, 0.4562, 0.4087], ["Be", 0.8031, 0.6703, 0.5744], ["Be", 0.1626, 0.8194, 0.6758], ["O", 0.2479, 0.2174, 0.4447], ["H", 0.7383, 0.7116, 0.2193], ["H", 0.7814, 0.2163, 0.315], ["H", 0.3621, 0.3525, 0.2187], ["H", 0.6028, 0.7432, 0.2857], ["H", 0.3856, 0.7522, 0.9061], ["H", 0.6479, 0.4863, 0.8848], ["H", 0.3107, 0.691, 0.8296], ["H", 0.8541, 0.8825, 0.8738]]}, "structure_after_r2scan": {"lattice_angstrom": [[10.97, 0.0, 0.0], [-5.485, 9.5, 0.0], [0.0, 0.0, 22.631]], "sites_fractional": [["W", 0.2698, 0.7432, 0.0548], ["S", 0.936, 0.4104, 0.985], ["S", 0.9356, 0.4085, 0.1242], ["W", 0.4358, 0.0761, 0.0551], ["S", 0.103, 0.7427, 0.9858], ["S", 0.1041, 0.7432, 0.1248], ["W", 0.2689, 0.2418, 0.0538], ["S", 0.9367, 0.9091, 0.9859], ["S", 0.9369, 0.9106, 0.1242], ["W", 0.4361, 0.5767, 0.0532], ["S", 0.1024, 0.2426, 0.9847], ["S", 0.1031, 0.2422, 0.1237], ["W", 0.6028, 0.9096, 0.0539], ["S", 0.2666, 0.5745, 0.9856], ["S", 0.27, 0.5757, 0.1233], ["W", 0.6039, 0.4101, 0.0541], ["S", 0.2695, 0.075, 0.9852], ["S", 0.2701, 0.0771, 0.1245], ["W", 0.7694, 0.7433, 0.0554], ["S", 0.4367, 0.4092, 0.9843], ["S", 0.4364, 0.4101, 0.1222], ["W", 0.9365, 0.0765, 0.0543], ["S", 0.6051, 0.7436, 0.9845], ["S", 0.5997, 0.7422, 0.1229], ["W", 0.7697, 0.243, 0.0542], ["S", 0.4361, 0.9109, 0.9853], ["S", 0.4371, 0.9097, 0.1241], ["W", 0.9369, 0.5765, 0.0552], ["S", 0.6022, 0.2424, 0.985], ["S", 0.6033, 0.2432, 0.1238], ["W", 0.104, 0.9097, 0.0552], ["S", 0.7718, 0.5787, 0.9861], ["S", 0.7692, 0.576, 0.1245], ["W", 0.1016, 0.4084, 0.0547], ["S", 0.7699, 0.0764, 0.9847], ["S", 0.7692, 0.0759, 0.1236], ["Be", 0.9367, 0.3673, 0.7271], ["O", 0.4496, 0.1888, 0.8378], ["O", 0.9055, 0.7895, 0.3207], ["O", 0.1431, 0.9502, 0.6632], ["O", 0.4631, 0.5702, 0.6688], ["O", 0.5738, 0.0928, 0.5608], ["O", 0.3157, 0.0105, 0.401], ["O", 0.0756, 0.3677, 0.7481], ["Be", 0.531, 0.7928, 0.5657], ["Be", 0.5776, 0.1928, 0.6695], ["Be", 0.1407, 0.4563, 0.509], ["Be", 0.9038, 0.5577, 0.7361], ["Be", 0.5923, 0.2639, 0.3432], ["O", 0.95, 0.4413, 0.6621], ["O", 0.0914, 0.5114, 0.331], ["O", 0.9188, 0.0681, 0.5135], ["O", 0.0582, 0.6755, 0.7252], ["O", 0.886, 0.5185, 0.4578], ["Be", 0.642, 0.4235, 0.7244], ["O", 0.2347, 0.6669, 0.7945], ["Be", 0.7912, 0.4848, 0.3998], ["O", 0.7492, 0.9335, 0.707], ["Be", 0.8064, 0.6982, 0.6855], ["Be", 0.9752, 0.2127, 0.7717], ["O", 0.8902, 0.8784, 0.8401], ["O", 0.8648, 0.5283, 0.3357], ["Be", 0.4745, 0.0301, 0.3876], ["Be", 0.0867, 0.0285, 0.6261], ["O", 0.1398, 0.0531, 0.8482], ["Be", 0.386, 0.7205, 0.3319], ["O", 0.3025, 0.1324, 0.7514], ["O", 0.8186, 0.9722, 0.3223], ["O", 0.0145, 0.4519, 0.5468], ["O", 0.2306, 0.5626, 0.6895], ["Be", 0.7312, 0.0659, 0.7035], ["Be", 0.6715, 0.0601, 0.6039], ["Be", 0.7405, 0.2765, 0.7744], ["O", 0.7624, 0.7299, 0.6268], ["O", 0.8253, 0.2564, 0.4677], ["O", 0.8619, 0.2368, 0.3062], ["Be", 0.3145, 0.3517, 0.4685], ["O", 0.1039, 0.4978, 0.4481], ["Be", 0.4904, 0.5386, 0.6066], ["O", 0.431, 0.7268, 0.8725], ["O", 0.5157, 0.4235, 0.7538], ["O", 0.8319, 0.182, 0.5996], ["Be", 0.2386, 0.0913, 0.4015], ["O", 0.5727, 0.1185, 0.3318], ["Be", 0.0204, 0.5986, 0.3463], ["Be", 0.8645, 0.0619, 0.5794], ["Be", 0.3958, 0.6658, 0.675], ["Be", 0.0479, 0.8893, 0.8488], ["O", 0.8202, 0.1959, 0.7422], ["Be", 0.577, 0.8236, 0.4531], ["Be", 0.5562, 0.5923, 0.5004], ["Be", 0.3761, 0.2422, 0.6066], ["O", 0.1183, 0.4144, 0.2411], ["Be", 0.0296, 0.6116, 0.5653], ["O", 0.8822, 0.8686, 0.4321], ["Be", 0.3496, 0.8614, 0.2798], ["O", 0.6427, 0.3421, 0.4021], ["Be", 0.2894, 0.7946, 0.5956], ["Be", 0.8306, 0.854, 0.2876], ["O", 0.1993, 0.1678, 0.5909], ["O", 0.6778, 0.9379, 0.4103], ["Be", 0.3918, 0.4472, 0.7162], ["O", 0.1022, 0.7247, 0.3901], ["Be", 0.1037, 0.5845, 0.6719], ["Be", 0.6113, 0.2862, 0.864], ["O", 0.8688, 0.4297, 0.7721], ["Be", 0.9177, 0.1434, 0.334], ["Be", 0.4675, 0.1174, 0.2811], ["Be", 0.6686, 0.2447, 0.4551], ["O", 0.3025, 0.92, 0.5602], ["O", 0.3089, 0.7054, 0.2681], ["O", 0.5116, 0.6403, 0.5559], ["O", 0.6738, 0.1883, 0.8374], ["Be", 0.4419, 0.3704, 0.3049], ["Be", 0.2285, 0.526, 0.7604], ["Be", 0.9721, 0.971, 0.4875], ["Be", 0.6264, 0.837, 0.7581], ["Be", 0.5101, 0.0862, 0.8244], ["Be", 0.9629, 0.3392, 0.606], ["Be", 0.7675, 0.0959, 0.8303], ["O", 0.3326, 0.3627, 0.2578], ["Be", 0.0515, 0.6405, 0.4515], ["O", 0.3674, 0.9875, 0.2498], ["Be", 0.482, 0.6023, 0.3801], ["O", 0.9275, 0.1486, 0.8364], ["O", 0.779, 0.5441, 0.6967], ["Be", 0.0054, 0.0632, 0.8236], ["O", 0.4856, 0.4684, 0.3578], ["Be", 0.8016, 0.7811, 0.7861], ["O", 0.945, 0.1344, 0.4058], ["O", 0.4171, 0.7858, 0.6204], ["Be", 0.1115, 0.7031, 0.7929], ["O", 0.9355, 0.0007, 0.6328], ["O", 0.4163, 0.1388, 0.6434], ["Be", 0.9149, 0.9676, 0.7084], ["O", 0.7325, 0.5958, 0.3985], ["O", 0.6844, 0.4406, 0.8669], ["Be", 0.8853, 0.1561, 0.466], ["O", 0.7206, 0.7724, 0.2413], ["O", 0.3578, 0.5111, 0.7764], ["O", 0.736, 0.635, 0.5097], ["O", 0.5069, 0.8516, 0.5042], ["Be", 0.1742, 0.2955, 0.577], ["O", 0.6617, 0.3478, 0.5152], ["O", 0.0941, 0.7148, 0.5106], ["O", 0.5993, 0.0514, 0.6708], ["Be", 0.9827, 0.8846, 0.3738], ["Be", 0.5118, 0.8691, 0.8426], ["O", 0.0738, 0.7755, 0.8366], ["O", 0.6611, 0.9409, 0.8175], ["O", 0.5538, 0.0878, 0.4474], ["O", 0.0294, 0.0988, 0.7497], ["O", 0.8626, 0.567, 0.5798], ["O", 0.3165, 0.8931, 0.7043], ["Be", 0.8201, 0.639, 0.3405], ["Be", 0.763, 0.8741, 0.636], ["O", 0.4236, 0.9333, 0.8156], ["O", 0.4743, 0.7984, 0.7284], ["O", 0.6892, 0.9236, 0.5908], ["O", 0.551, 0.7557, 0.3228], ["Be", 0.5098, 0.343, 0.5269], ["O", 0.5808, 0.685, 0.4406], ["Be", 0.1818, 0.5265, 0.389], ["O", 0.1014, 0.0299, 0.3661], ["Be", 0.1805, 0.3282, 0.2672], ["O", 0.2214, 0.3758, 0.5162], ["Be", 0.2996, 0.0319, 0.6901], ["O", 0.0878, 0.2493, 0.3208], ["O", 0.1079, 0.9705, 0.5086], ["Be", 0.2521, 0.857, 0.3829], ["O", 0.3897, 0.1782, 0.5336], ["O", 0.4829, 0.4288, 0.4736], ["O", 0.5029, 0.2757, 0.2937], ["Be", 0.4629, 0.2586, 0.7679], ["Be", 0.6698, 0.2584, 0.5665], ["Be", 0.1626, 0.3808, 0.6828], ["O", 0.3361, 0.5944, 0.3777], ["O", 0.8889, 0.8143, 0.7302], ["O", 0.2581, 0.3115, 0.6959], ["Be", 0.9375, 0.4109, 0.4788], ["O", 0.6432, 0.7047, 0.7833], ["O", 0.4817, 0.3971, 0.5906], ["Be", 0.4634, 0.8958, 0.6765], ["Be", 0.7847, 0.5115, 0.5123], ["O", 0.1368, 0.6981, 0.6214], ["Be", 0.3604, 0.8286, 0.7611], ["Be", 0.2835, 0.1045, 0.8212], ["O", 0.3818, 0.8575, 0.3536], ["Be", 0.1692, 0.8703, 0.5221], ["O", 0.0965, 0.3309, 0.6215], ["Be", 0.4186, 0.0725, 0.5741], ["Be", 0.8165, 0.4608, 0.6376], ["Be", 0.832, 0.9716, 0.4014], ["Be", 0.7464, 0.7076, 0.4447], ["O", 0.6865, 0.3145, 0.6289], ["Be", 0.5115, 0.5617, 0.7849], ["Be", 0.105, 0.174, 0.3821], ["Be", 0.5335, 0.0018, 0.5014], ["Be", 0.2292, 0.1097, 0.5324], ["Be", 0.1909, 0.1782, 0.731], ["Be", 0.187, 0.5599, 0.2693], ["O", 0.6011, 0.2626, 0.7369], ["Be", 0.6616, 0.9052, 0.345], ["Be", 0.0151, 0.3586, 0.2981], ["Be", 0.5702, 0.447, 0.409], ["Be", 0.7885, 0.661, 0.5747], ["Be", 0.1459, 0.8084, 0.6783], ["O", 0.2413, 0.2293, 0.4256], ["H", 0.7274, 0.7011, 0.2194], ["H", 0.7639, 0.2113, 0.311], ["H", 0.3647, 0.3698, 0.2174], ["H", 0.5849, 0.7374, 0.2846], ["H", 0.3786, 0.7191, 0.9076], ["H", 0.6338, 0.4846, 0.8815], ["H", 0.2927, 0.6786, 0.831], ["H", 0.8304, 0.8736, 0.8724]]}, "definitions": "The barrier for holes is the channel's valence edge less the insulator's, and that for electrons is the insulator's conduction edge less the channel's. By our own rule, the glass's valence edge passes over one filled level for every 20 anions, which in oxides usually puts it 0.2 to 0.7 eV under the highest, and with nitrogen can put it further. Its conduction edge passes over up to as many empty levels that are spread over fewer than ten atoms.", "run_times": ["r²SCAN and HSE06 on the channel in our DFT code, 2 runs (3 to 12 atoms): 22 to 28 s each on 16 vCPUs (AMD EPYC, Intel Xeon).", "melt, quench and vibrations of the glass with PET-MAD, 6 runs (152 atoms): 3,662 to 5,825 s each on 4 vCPUs (AMD EPYC).", "r²SCAN relaxation of the glass in our DFT code, 6 runs (152 atoms): 61 to 230 s each on 16 vCPUs (AMD EPYC, Intel Xeon).", "levels of the glass in our DFT code, once with HSE06 and twice with dielectric-dependent PBE0, 6 runs (152 atoms): 126 to 235 s each on 16 vCPUs (AMD EPYC, Intel Xeon).", "melt and quench of the film with PET-MAD, 16 runs (180 atoms): 1,250 to 4,261 s each on 4 vCPUs (AMD EPYC, Intel Xeon).", "relaxation of the sheet on the film with PET-MAD and D3, 16 runs (216 atoms): 903 to 1,410 s each on 4 vCPUs (AMD EPYC).", "r²SCAN+rVV10 relaxation of the stack in our DFT code, 16 runs (216 atoms): 51 to 96 s each on 16 vCPUs (AMD EPYC, Intel Xeon)."]}